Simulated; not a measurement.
{"formula": "TcBr3", "space_group": "Pmmn", "property": "Bader charges", "method": {"name": "r²SCAN+rVV10, with Bader's analysis of the density", "program": "our DFT code", "known_error": "In our tests on over 100 crystals, our DFT code's and VASP's mean charges of an element differed by 0.01 e in the median, and by about 0.3 e at most, in perchlorates, where our DFT code's match a calculation with all the electrons."}, "notes": ["A Bader charge is not an oxidation state: in a salt it's usually smaller, and in an alloy it also counts how the atoms share the space.", "Our own script averages the atoms' charges, and gives any maximum of the density on a bond between two like atoms of a non-metal or metalloid to those atoms.", "The remaining notes are on the crystal's structure and ground state.", "A real form can lie above another if it is made at high pressure or temperature. DFT can also misrank two forms, as r²SCAN puts rutile above anatase, and hcp Co above bcc.", "Without a U, the gap in r²SCAN+rVV10 of a compound with moments on an open d shell can be several times too narrow.", "r²SCAN+rVV10 can choose the wrong magnetic order, or give one to a crystal that really has none."], "caution": "The crystal's structure or ground state is in some doubt; see the notes after the results.", "values": {"mean_charges_e": {"Tc": 1.1, "Br": -0.37}, "mean_basin_volumes_Å3": {"Tc": 14.3, "Br": 31.6}}, "structure": {"origin_choice": 2, "cell": {"a": 6.026, "b": 11.197, "c": 6.47}, "sites": [["Tc", "4f", 0.023, 0.25, 0.242], ["Br", "2a", 0.25, 0.25, 0.9167], ["Br", "2b", 0.25, 0.75, 0.4559], ["Br", "4e", 0.25, 0.0869, 0.404], ["Br", "4e", 0.25, 0.599, 0.9086]], "relaxed_in": "r²SCAN+rVV10", "starting_structure": "a measured one from the Crystallography Open Database"}, "ground_state": {"method": "r²SCAN+rVV10", "program": "our DFT code", "energy_above_hull_meV_per_atom": 31, "magnetic_order": "antiferromagnetic"}, "notes_on_the_results": {"notes": ["The remaining notes are on the crystal's structure and ground state.", "Another structure of this formula, one built by analogy with a form of TcCl₃, in space group R-3m, lies 22 meV per atom below the crystal.", "In its magnetic order, a distortion shifts atoms by up to 0.04 Å, which is averaged out in the structure that is given."]}, "run_times": {"this_property": ["Our DFT code, r²SCAN+rVV10 single point with Bader charges (32 atoms, 45 k-points, spin-polarised): 2.4 min on 16 vCPUs (AMD EPYC)."]}}